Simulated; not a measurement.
{"formula": "LiFeInF6", "space_group": "P4_2nm", "property": "a calculation that gave no result", "of": {"calculation": "magnetocrystalline anisotropy", "settings": {"functional": "r2SCAN", "self-consistent": false}}, "method": {"name": "magnetocrystalline anisotropy, for the crystal as relaxed in r²SCAN+U (U = 2.5 eV on Fe)", "program": "dft"}, "notes": ["The remaining notes are on the crystal's structure and ground state.", "In our tests on five chlorides and bromides, the gap in r²SCAN with a U was up to 1.5 eV too narrow. We have tested no fluoride, whose gap may be several eV too narrow.", "r²SCAN+U can choose the wrong magnetic order, or give one to a crystal that really has none."], "caution": "The crystal's structure or ground state is in some doubt; see the notes after the results.", "structure": {"cell": {"a": 4.762, "c": 9.668}, "sites": [["Li", "2a", 0, 0, 0], ["Fe", "2a", 0, 0, 0.3302], ["In", "2a", 0, 0, 0.6626], ["F", "4c", 0.1934, 0.1934, 0.1602], ["F", "4c", 0.2006, 0.2006, 0.498], ["F", "4c", 0.1997, 0.1997, 0.8291]], "relaxed_in": "r²SCAN+U (U = 2.5 eV on Fe)", "starting_structure": "a calculated one from the Alexandria database"}, "ground_state": {"method": "r²SCAN+U", "program": "dft", "energy_above_hull_meV_per_atom": 10, "magnetic_order": "antiferromagnetic", "kind_of_order_is_decided_in_this_method": false}, "notes_on_the_results": {"notes": ["The anisotropy is not settled, since the spins' response to spin–orbit coupling comes out unstable. An unstable response may be the method's fault, or the calculated collinear order may be no minimum.", "The remaining notes are on the crystal's structure and ground state.", "The magnetic order is undecided, since the lowest states are too close to rank with confidence.", "The gap depends on the order: in r²SCAN+U and on the same k-points, another state, with a net moment of 4.0 μB per formula unit, has a gap that is 0.12 eV narrower."]}, "run_times": {"this_calculation": ["r²SCAN single point with force-theorem magnetic anisotropy, stopped by an error, 3 runs (36 atoms, 45 k-points, spin-polarised): 2.6 to 3.7 min each on 16 vCPUs (Intel Xeon), summing to 9.9 min."]}}